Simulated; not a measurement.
{"material": "amorphous Hf₅₆La₄₄ oxide", "family": "amorphous high-κ oxides", "design": {"base": "Hf", "second": "La", "second_percent": 44, "third": null, "third_percent": 0, "fourth": null, "fourth_percent": 0, "nitrogen": 0}, "nominal_atomic_percent": {"Hf": 20.14, "La": 15.83, "O": 64.03}, "method": "One cell of this glass, which learned potentials quenched from the melt and DFT then relaxed. One cell's values scatter about the glass's. Springs kept the hot anions from pairing. So fast a quench leaves more disorder than a real glass has, and the composition may really crystallise or unmix. VASP then calculated the cells in r²SCAN+rVV10 at one k-point, without spin. A cell counts as relaxed if no force is over 0.15 eV/Å. A learned potential proposes how the ions follow a strain or a field, and directions in which it slides are pinned. That can leave one cell's modulus a fifth too high. The moduli are Voigt's averages, an upper bound. Neighbours are counted within 1.32 times the cation's usual distance to its three nearest anions, and their means are over the cations. The mean bond length averages each kind of bond's median. The formation energy is from the elements' crystals and molecules, whose runs had their own cutoff and k-meshes, with no correction. The electrons' responses are plain r²SCAN's. The spectrum is of independent electrons on a finer mesh, with the empty bands raised by HSE06's shift. Tauc's line is fitted where α is 30,000 to 200,000 per cm, and no gap is given where it ends well below the cells' lowest transitions. The index is at 633 nm, from ε∞ in a finite field, with that spectrum's dispersion.", "check_against_measurements": {"summary": "Against measurements on dense films and bulk glasses of oxides and oxynitrides, this method's mean error, and its root-mean-square error in a change, were: density 1% low and 5% (45 cases); Young's modulus 18% low and 21% (29 cases); index 1% high and 3% (34 cases); dielectric constant κ 3% low and 37% (76 cases); Tauc gap 13% low and 23% (31 cases, and 1 with no value). Over amorphous materials of all sorts, they were 1% high and 2% for 50 bond lengths, and 1% high and 13% for 53 coordination numbers. No formation energy or thermal conductivity was compared.", "properties": {"density": {"bar": "met", "least_change_taken_as_resolved": "12%"}, "Young's modulus": {"bar": "missed, with an error in a change of 21% (23% among films), against a bar of 11% and 64% for predicting no change", "least_change_taken_as_resolved": "26%"}, "refractive index": {"bar": "missed, with an error in a change of 4.1% among films, against a bar of 3.5% and 19% for predicting no change", "least_change_taken_as_resolved": "7%"}, "dielectric constant κ": {"bar": "missed, with an error in a change of 37% (45% among films), against a bar of 15% and 90% for predicting no change", "least_change_taken_as_resolved": "57%"}, "Tauc gap": {"bar": "missed, with an error in a change of 23%, against a bar of 9% and 39% for predicting no change", "least_change_taken_as_resolved": "26%"}, "mean bond length": {"bar": "missed, with an error in a change of 2.7% among films, against a bar of 2% and 22% for predicting no change", "least_change_taken_as_resolved": "4%"}, "mean coordination number": {"bar": "missed, with an error in a change of 13% (15% among films), against a bar of 10% and 69% for predicting no change", "least_change_taken_as_resolved": "17%"}}}, "known_limit": "In the comparison with measurements, five of nine films with much La or Zr had a calculated κ of 1.6 to 1.8 times the measured one, though two of LaLuO₃ had a third too little. So a rise in κ that comes from adding either may not be real.", "atoms_in_the_cell": {"Hf": 21, "La": 16, "O": 66}, "density_g_per_cm3": 8.124, "youngs_modulus_gpa": 108.646, "mean_coordination": 6.676, "mean_bond_length_angstrom": 2.302, "formation_energy_ev_per_atom": -3.763, "bulk_modulus_gpa": 106.508, "shear_modulus_gpa": 40.845, "failures": [], "structure_from_the_learned_potential": {"cubic_cell_side_angstrom": 11.325, "positions_angstrom": {"Hf": [[8.22, 2.875, 0.39], [9.742, 1.748, 3.326], [9.814, 5.174, 2.749], [0.052, 4.042, 5.778], [5.9, 1.356, 3.846], [3.228, 6.836, 1.989], [7.87, 7.739, 4.255], [10.823, 9.664, 9.471], [6.508, 7.086, 7.079], [11.092, 0.718, 7.047], [1.429, 3.541, 2.357], [2.955, 7.681, 10.072], [0.045, 8.608, 1.25], [8.173, 1.081, 9.208], [8.759, 7.089, 10.046], [6.54, 4.795, 2.323], [2.34, 1.289, 4.268], [4.092, 2.627, 0.696], [9.561, 4.047, 8.996], [1.207, 6.789, 4.362], [6.07, 8.058, 1.109]], "La": [[0.001, 9.998, 4.359], [2.416, 10.35, 7.922], [8.072, 10.761, 1.184], [10.337, 7.298, 6.947], [5.232, 2.191, 7.517], [0.5, 5.508, 11.008], [4.217, 9.184, 4.69], [3.631, 10.65, 1.117], [7.726, 4.072, 5.839], [5.796, 5.25, 10.177], [7.768, 10.886, 6.049], [5.871, 9.626, 9.328], [3.22, 6.304, 7.188], [0.151, 1.216, 11.217], [3.974, 4.295, 4.649], [2.293, 3.01, 8.904]], "O": [[5.662, 5.315, 6.386], [6.569, 0.307, 8.284], [6.802, 9.039, 7.321], [10.221, 9.85, 2.261], [9.314, 8.433, 8.664], [6.162, 3.558, 0.766], [3.643, 8.764, 6.847], [1.275, 8.477, 9.107], [1.75, 5.523, 2.686], [7.24, 1.251, 11.056], [8.384, 3.679, 2.235], [4.461, 3.311, 10.06], [7.872, 0.904, 3.271], [9.288, 10.9, 10.168], [6.064, 3.532, 3.879], [3.633, 9.585, 10.024], [9.189, 0.929, 7.478], [7.976, 5.841, 3.481], [9.183, 9.003, 5.048], [7.467, 6.243, 8.688], [6.846, 1.84, 5.745], [11.021, 10.013, 7.373], [7.668, 3.097, 8.453], [1.434, 0.267, 5.764], [4.342, 8.455, 2.341], [10.943, 3.968, 1.525], [9.509, 2.332, 10.183], [0.497, 0.461, 9.0], [3.209, 6.732, 4.567], [5.849, 10.835, 4.609], [8.553, 4.721, 10.703], [6.861, 6.192, 0.902], [10.454, 6.708, 1.704], [4.86, 7.162, 8.774], [0.587, 10.184, 0.018], [0.502, 2.612, 7.062], [9.771, 4.477, 6.983], [10.336, 8.128, 10.912], [10.123, 0.63, 4.977], [4.124, 1.787, 5.038], [10.294, 5.971, 9.177], [1.108, 5.67, 6.266], [0.762, 8.248, 5.589], [5.089, 1.137, 1.929], [2.404, 5.835, 9.392], [4.622, 5.456, 2.505], [7.278, 8.286, 10.75], [9.888, 3.462, 4.357], [2.761, 10.919, 3.384], [6.102, 7.802, 5.037], [0.172, 3.651, 9.715], [3.466, 1.038, 8.159], [10.716, 5.838, 4.426], [3.241, 2.718, 2.682], [3.454, 3.926, 7.115], [2.293, 3.815, 0.525], [7.378, 8.641, 2.495], [9.523, 1.421, 1.294], [4.371, 6.973, 0.199], [5.793, 9.99, 0.513], [1.352, 8.246, 2.897], [8.212, 6.628, 6.066], [0.561, 1.609, 2.833], [1.573, 3.397, 4.509], [1.864, 7.463, 0.471], [2.869, 1.215, 0.045]]}}, "structure_relaxed_by_dft": {"cubic_cell_side_angstrom": 11.283, "positions_angstrom": {"Hf": [[8.194, 2.861, 0.382], [9.71, 1.736, 3.303], [9.773, 5.151, 2.744], [0.038, 4.038, 5.746], [5.898, 1.364, 3.819], [3.204, 6.803, 2.007], [7.836, 7.708, 4.262], [10.767, 9.589, 9.443], [6.44, 7.089, 7.077], [11.053, 0.721, 7.017], [1.42, 3.531, 2.336], [2.968, 7.638, 10.046], [0.049, 8.567, 1.252], [8.143, 1.104, 9.163], [8.689, 7.021, 10.096], [6.524, 4.792, 2.287], [2.341, 1.288, 4.239], [4.083, 2.608, 0.7], [9.548, 4.044, 8.952], [1.205, 6.78, 4.372], [6.039, 8.038, 1.091]], "La": [[0.028, 9.972, 4.337], [2.377, 10.24, 7.854], [8.052, 10.685, 1.156], [10.289, 7.301, 6.939], [5.21, 2.169, 7.455], [0.513, 5.485, 10.961], [4.195, 9.156, 4.659], [3.551, 10.594, 1.078], [7.689, 4.103, 5.798], [5.742, 5.185, 10.099], [7.76, 10.863, 6.011], [5.829, 9.637, 9.285], [3.189, 6.243, 7.182], [0.13, 1.168, 11.178], [3.953, 4.279, 4.62], [2.272, 2.901, 8.876]], "O": [[5.615, 5.283, 6.387], [6.562, 0.308, 8.22], [6.809, 9.019, 7.303], [10.186, 9.842, 2.24], [9.271, 8.378, 8.676], [6.135, 3.55, 0.743], [3.694, 8.678, 6.833], [1.265, 8.398, 9.059], [1.721, 5.494, 2.708], [7.206, 1.237, 11.004], [8.348, 3.661, 2.229], [4.453, 3.237, 9.999], [7.842, 0.873, 3.241], [9.302, 10.895, 10.133], [6.044, 3.526, 3.832], [3.59, 9.551, 9.975], [9.158, 0.966, 7.441], [7.936, 5.825, 3.467], [9.174, 8.957, 5.032], [7.417, 6.24, 8.692], [6.856, 1.864, 5.691], [10.954, 9.968, 7.364], [7.621, 3.104, 8.45], [1.435, 0.27, 5.746], [4.316, 8.429, 2.335], [10.891, 3.933, 1.508], [9.476, 2.332, 10.141], [0.554, 0.486, 8.94], [3.212, 6.709, 4.507], [5.814, 10.811, 4.617], [8.553, 4.72, 10.676], [6.883, 6.187, 0.832], [10.406, 6.679, 1.694], [4.85, 7.146, 8.765], [0.63, 10.124, 0.024], [0.472, 2.615, 7.038], [9.728, 4.484, 6.949], [10.285, 8.092, 10.891], [10.078, 0.633, 4.97], [4.128, 1.788, 5.004], [10.257, 5.959, 9.159], [1.102, 5.658, 6.24], [0.823, 8.256, 5.608], [5.059, 1.141, 1.902], [2.43, 5.788, 9.378], [4.618, 5.431, 2.473], [7.308, 8.378, 10.748], [9.859, 3.46, 4.327], [2.721, 10.86, 3.357], [6.063, 7.777, 5.038], [0.178, 3.628, 9.671], [3.493, 0.943, 8.106], [10.661, 5.844, 4.421], [3.224, 2.697, 2.681], [3.398, 3.874, 7.079], [2.33, 3.862, 0.545], [7.33, 8.602, 2.503], [9.48, 1.417, 1.283], [4.364, 6.94, 0.21], [5.716, 9.961, 0.517], [1.328, 8.217, 2.902], [8.155, 6.605, 6.068], [0.555, 1.591, 2.83], [1.558, 3.37, 4.494], [1.861, 7.441, 0.482], [2.798, 1.242, 0.047]]}}, "run_times": ["melt and quench on the learned potential PET-MAD-S 1.6 (with VASP's single points, to correct its pressure), 6 runs (100 to 103 atoms): 4,343 to 6,221 s each on 4 vCPUs (AMD EPYC, Intel Xeon).", "r²SCAN+rVV10 relaxation in VASP, 6 runs (100 to 103 atoms): 764 to 2,795 s each on 16 vCPUs (AMD EPYC, Intel Xeon).", "r²SCAN response to a field in VASP, 4 runs (100 to 103 atoms): 1,540 to 2,654 s each on 16 vCPUs (AMD EPYC, Intel Xeon).", "r²SCAN+rVV10 force constants in VASP, 4 runs (100 to 103 atoms): 1,345 to 2,036 s each on 16 vCPUs (AMD EPYC, Intel Xeon).", "r²SCAN+rVV10 elastic constants in VASP, 6 runs (100 to 103 atoms): 1,595 to 5,427 s each on 16 vCPUs (AMD EPYC, Intel Xeon).", "HSE06 levels in VASP, 4 runs (100 to 103 atoms): 371 to 527 s each on 16 vCPUs (AMD EPYC).", "r²SCAN optical spectrum in VASP, 4 runs (100 to 103 atoms): 1,037 to 1,358 s each on 16 vCPUs (AMD EPYC, Intel Xeon)."]}